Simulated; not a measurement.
{"material": "amorphous SiO₂/largely crystalline HfO₂ with an oxide layer of 50% La and 50% Mg", "family": "dipole layers between amorphous silica and largely crystalline hafnia", "design": {"dopant": "La", "codopant": "Mg", "share": 50}, "added_cations_1e14_per_cm2": {"La": 3.63, "Mg": 3.63}, "method": "Learned potentials made this structure. NEP89 quenched the two films, and PET-MAD relaxed them, and then, with every mass set to 25 u, melted the middle of the stack at 5000 K, held it at 3200 K for 4.5 ps, cooled it to 1400 K in 9 ps and then to 100 K, and relaxed it. r²SCAN at 500 eV (PAW, Γ point, dipole correction) then relaxed it for up to 12 steps, towards 0.12 eV/Å. Atoms tagged 0 stayed where the potentials put them, and those tagged 2 moved as one body. The undoped stacks' and crystalline oxides' values were calculated beforehand in the DFT code, with the same PAW files. A threshold shift is the vacuum step of a blank, which is the same stack with a layer of HfO₂, less this stack's.", "check_against_measurements": "This method missed its check: for six elements, differences between mean shifts were 0.32 V off, where 0.25 was allowed and predicting no change gives 0.44. That supports a large change's direction, and not its size. The other quantities are unchecked.", "limits": "There is no silicon channel, gate metal or fixed charge, and the layer was put at the interface by hand. The potentials have no explicit long-range electrostatics. PET-MAD's energies favour large dipoles more than r²SCAN's do, so it probably exaggerates differences between layers. The slab's free faces can set its gap. The melt's height is fixed by an assumed volume for each oxide, which the added thickness mostly repeats.", "note": "This is one small glass. Its step scatters from glass to glass by 0.6 to 1.2 V, depending on the layer, so only the mean of many is a prediction. A state's shares are as the DFT code divides it among the atoms, and another division would give other shares.", "zero_of_the_shifts": "The blank only adds HfO₂ to HfO₂, which should shift nothing, yet its vacuum step lies 0.26 ± 0.05 V from that of the stack with no layer, for an unknown cause. So the zero of these shifts is unsure by about that much, and those from the blank were mostly more negative than the measured ones.", "threshold_shift_of_all_cells_V": {"mean": -0.512, "standard_error": 0.077, "cells": 128, "mean_from_the_stack_with_no_layer": -0.247}, "r2SCAN": {"vacuum_step_hafnia_less_silica_eV": 1.424, "slab_gap_eV": 2.603, "highest_filled_state_shares": {"O": 0.95, "Si": 0.0, "Hf": 0.04, "La": 0.0, "Mg": 0.0}, "lowest_empty_state_shares": {"O": 0.66, "Si": 0.22, "Hf": 0.0, "La": 0.03, "Mg": 0.08}, "threshold_shift_V": -2.7, "largest_force_left_eV_per_angstrom": 0.804, "dopants": {"La": {"effective_coordination_number": 4.52, "oxygen_bond_angstrom": 2.348, "share_of_its_oxygens_on_Si": 0.19, "share_of_its_oxygens_on_Hf": 0.75}, "Mg": {"effective_coordination_number": 3.65, "oxygen_bond_angstrom": 1.978, "share_of_its_oxygens_on_Si": 0.57, "share_of_its_oxygens_on_Hf": 0.36}}, "Si_O_Si_bridges": 45, "oxygens_on_one_Si": 7, "O_O_bonds": 0}, "structure_from_the_learned_potentials": {"cell_angstrom": [10.5, 10.5, 29.0], "elements": "O O O O O O Si O Si Si Si O O O O O Si Si Si O O O O O O Si Si Si O O O Si O O O O Si O O O O Si O O O O Si Si O O Si Si O O Si O O O O O Si Si Si Si O O O Si O O O Si O O Hf O O Hf Hf Hf O O O Hf O O O O Hf O O O Hf O O Hf O O O O Hf O Hf O O Hf O O O O O O Hf Hf Hf O Hf Hf O O O Hf Hf O Hf O O O Hf O Hf O O O O O O O O Hf Hf O O Hf O La O La O Mg La Mg O O O O O O La Mg O Mg", "tags": "010001100100101110101101100111011110100001101111011100001100000110101010222211121121122122122121222111221222211122111111122211121211212121222211111111111111111111", "positions_angstrom": [[2.609, 7.785, 8.329], [7.646, 6.876, 9.851], [5.663, 5.964, 8.546], [4.306, 8.141, 6.381], [8.296, 1.01, 6.218], [6.445, 8.015, 12.45], [9.164, 0.13, 12.416], [8.242, 5.737, 7.541], [5.286, 4.387, 8.48], [7.558, 2.818, 12.75], [10.488, 8.053, 6.495], [6.395, 3.799, 7.47], [3.474, 3.256, 11.807], [2.153, 3.563, 5.761], [5.264, 3.934, 10.03], [1.287, 9.882, 9.404], [2.213, 4.301, 11.573], [8.825, 5.439, 6.055], [1.346, 8.297, 9.143], [3.838, 4.085, 7.818], [4.604, 1.393, 10.072], [2.736, 5.796, 11.988], [0.274, 1.742, 6.051], [8.818, 1.844, 12.436], [4.991, 10.072, 12.987], [6.728, 1.001, 6.548], [0.624, 3.317, 6.295], [9.764, 7.409, 13.042], [9.371, 8.666, 12.106], [9.653, 0.14, 10.802], [6.477, 1.127, 8.176], [5.611, 0.31, 9.337], [0.716, 4.096, 12.239], [6.33, 10.044, 10.582], [2.87, 9.988, 14.59], [6.797, 8.0, 7.565], [0.666, 3.507, 9.412], [1.538, 8.068, 5.977], [9.853, 0.628, 8.245], [2.889, 5.972, 6.306], [6.051, 10.086, 6.124], [2.053, 7.3, 12.132], [0.877, 1.966, 9.866], [4.785, 4.361, 5.401], [3.338, 3.003, 15.937], [1.952, 4.318, 9.975], [4.814, 2.685, 11.025], [0.152, 0.543, 9.63], [9.567, 6.902, 5.757], [9.828, 4.158, 10.079], [6.327, 9.606, 12.192], [9.733, 4.585, 11.647], [9.976, 4.324, 5.725], [4.895, 9.647, 8.445], [7.15, 6.618, 8.358], [6.222, 2.207, 5.564], [9.688, 6.222, 11.817], [1.306, 7.61, 10.632], [7.487, 4.775, 5.292], [0.604, 3.731, 7.849], [3.409, 4.463, 6.284], [5.507, 8.925, 7.127], [6.265, 3.812, 5.85], [3.973, 9.106, 13.867], [3.308, 8.197, 12.561], [0.049, 7.833, 8.147], [10.19, 0.124, 13.65], [2.859, 7.511, 6.745], [8.229, 4.232, 12.154], [9.984, 9.557, 6.146], [7.603, 10.316, 12.842], [9.77, 0.587, 6.638], [8.874, 3.564, 21.694], [1.881, 8.815, 21.701], [7.125, 10.228, 22.18], [3.625, 1.169, 23.708], [5.677, 4.652, 17.92], [3.537, 7.411, 17.018], [2.095, 3.036, 19.595], [5.376, 2.316, 23.282], [0.384, 0.675, 16.345], [5.799, 5.514, 13.615], [3.63, 8.86, 23.659], [10.454, 0.873, 18.314], [7.092, 6.207, 16.193], [1.878, 6.093, 21.892], [7.127, 6.419, 23.704], [0.164, 7.578, 19.784], [7.126, 4.978, 22.178], [1.877, 3.565, 21.697], [7.172, 4.856, 20.048], [5.38, 3.562, 21.695], [3.626, 10.228, 22.183], [1.498, 4.162, 18.056], [8.876, 8.813, 21.698], [7.125, 6.084, 18.242], [0.128, 6.419, 23.706], [5.375, 0.841, 21.894], [7.127, 1.17, 23.704], [4.716, 8.162, 14.968], [0.26, 6.009, 18.486], [0.517, 6.028, 16.443], [8.876, 2.316, 23.279], [3.628, 3.61, 23.653], [2.259, 6.894, 18.559], [1.879, 7.564, 23.284], [1.877, 0.842, 21.893], [0.126, 1.17, 23.706], [3.628, 6.417, 23.704], [1.911, 1.291, 18.497], [3.359, 5.769, 15.924], [5.129, 7.364, 18.148], [0.127, 10.23, 22.182], [3.627, 4.978, 22.178], [8.897, 8.642, 19.488], [7.044, 2.334, 19.614], [5.334, 3.629, 19.593], [1.846, 4.397, 16.116], [7.146, 10.079, 20.062], [3.578, 4.563, 20.117], [7.29, 2.951, 14.303], [5.377, 7.565, 23.28], [1.877, 2.316, 23.282], [0.126, 8.861, 23.657], [5.53, 8.862, 19.548], [5.551, 10.111, 18.01], [10.479, 4.827, 20.1], [8.876, 0.84, 21.891], [1.88, 8.728, 19.466], [5.375, 8.813, 21.695], [7.12, 0.924, 18.214], [7.157, 7.566, 19.663], [5.377, 6.09, 21.889], [0.028, 2.323, 19.766], [7.124, 8.861, 23.654], [3.639, 9.56, 20.057], [7.127, 3.612, 23.656], [4.022, 2.246, 19.127], [0.124, 3.612, 23.653], [0.126, 4.98, 22.179], [8.877, 7.565, 23.283], [8.878, 6.092, 21.892], [0.218, 10.007, 19.878], [8.856, 3.49, 19.506], [9.018, 7.282, 17.918], [3.719, 0.914, 17.095], [8.852, 7.136, 14.291], [5.727, 6.048, 11.654], [6.111, 2.561, 11.973], [9.23, 7.675, 10.451], [5.476, 4.016, 15.698], [9.11, 6.387, 16.095], [0.904, 7.434, 13.271], [6.064, 1.911, 16.835], [8.763, 10.085, 18.064], [8.858, 4.841, 17.992], [0.408, 3.589, 15.04], [2.551, 9.149, 17.499], [9.39, 2.11, 15.288], [6.493, 7.132, 14.567], [8.892, 2.131, 17.75], [1.036, 10.139, 14.907]]}, "structure_after_r2SCAN": {"cell_angstrom": [10.5, 10.5, 29.0], "elements": "O O O O O O Si O Si Si Si O O O O O Si Si Si O O O O O O Si Si Si O O O Si O O O O Si O O O O Si O O O O Si Si O O Si Si O O Si O O O O O Si Si Si Si O O O Si O O O Si O O Hf O O Hf Hf Hf O O O Hf O O O O Hf O O O Hf O O Hf O O O O Hf O Hf O O Hf O O O O O O Hf Hf Hf O Hf Hf O O O Hf Hf O Hf O O O Hf O Hf O O O O O O O O Hf Hf O O Hf O La O La O Mg La Mg O O O O O O La Mg O Mg", "tags": "010001100100101110101101100111011110100001101111011100001100000110101010222211121121122122122121222111221222211122111111122211121211212121222211111111111111111111", "positions_angstrom": [[2.609, 7.785, 8.329], [7.598, 6.824, 9.853], [5.663, 5.964, 8.546], [4.306, 8.141, 6.381], [8.296, 1.01, 6.218], [6.845, 8.07, 12.172], [9.348, 0.17, 12.414], [8.242, 5.737, 7.541], [5.286, 4.387, 8.48], [7.739, 2.837, 12.644], [10.488, 8.053, 6.495], [6.395, 3.799, 7.47], [3.575, 3.222, 11.825], [2.153, 3.563, 5.761], [5.297, 3.923, 10.016], [1.318, 9.878, 9.359], [2.323, 4.262, 11.545], [8.825, 5.439, 6.055], [1.331, 8.277, 9.155], [3.838, 4.085, 7.818], [4.669, 1.372, 10.103], [2.883, 5.761, 11.888], [0.274, 1.742, 6.051], [8.981, 1.863, 12.273], [5.157, 10.036, 12.82], [6.728, 1.001, 6.548], [0.624, 3.317, 6.295], [10.017, 7.413, 13.11], [9.626, 8.768, 12.33], [9.685, 0.021, 10.766], [6.477, 1.127, 8.176], [5.648, 0.305, 9.337], [0.821, 4.162, 12.189], [6.528, 10.083, 10.493], [3.071, 9.883, 14.43], [6.797, 8.0, 7.565], [0.721, 3.506, 9.417], [1.538, 8.068, 5.977], [9.853, 0.628, 8.245], [2.889, 5.972, 6.306], [6.051, 10.086, 6.124], [2.227, 7.271, 12.069], [0.839, 1.957, 9.872], [4.785, 4.361, 5.401], [3.527, 2.916, 15.757], [2.082, 4.206, 9.945], [4.926, 2.677, 11.042], [0.171, 0.51, 9.618], [9.567, 6.902, 5.757], [9.954, 4.296, 10.036], [6.546, 9.659, 12.113], [9.847, 4.697, 11.608], [9.976, 4.324, 5.725], [4.895, 9.647, 8.445], [7.15, 6.618, 8.358], [6.222, 2.207, 5.564], [9.787, 6.33, 11.818], [1.472, 7.609, 10.631], [7.487, 4.775, 5.292], [0.604, 3.731, 7.849], [3.409, 4.463, 6.284], [5.507, 8.925, 7.127], [6.265, 3.812, 5.85], [4.207, 9.038, 13.733], [3.554, 8.112, 12.414], [0.049, 7.833, 8.147], [10.43, 0.291, 13.593], [2.859, 7.511, 6.745], [8.379, 4.257, 12.082], [9.984, 9.557, 6.146], [7.769, 10.387, 12.827], [9.77, 0.587, 6.638], [9.136, 3.462, 21.521], [2.143, 8.713, 21.528], [7.386, 10.127, 22.007], [3.886, 1.067, 23.536], [5.887, 4.582, 17.771], [3.715, 7.275, 16.945], [2.368, 2.937, 19.454], [5.638, 2.214, 23.109], [0.696, 0.741, 16.23], [6.01, 5.542, 13.418], [3.892, 8.758, 23.487], [10.724, 0.793, 18.196], [7.341, 5.992, 16.043], [2.139, 5.991, 21.719], [7.389, 6.318, 23.531], [0.418, 7.508, 19.622], [7.388, 4.877, 22.005], [2.139, 3.463, 21.524], [7.446, 4.773, 19.846], [5.641, 3.46, 21.522], [3.887, 10.126, 22.01], [1.775, 4.066, 17.897], [9.138, 8.711, 21.525], [7.354, 6.002, 18.102], [0.389, 6.318, 23.533], [5.636, 0.74, 21.721], [7.388, 1.068, 23.531], [5.059, 8.105, 14.72], [0.538, 5.944, 18.36], [0.851, 6.047, 16.341], [9.137, 2.215, 23.106], [3.889, 3.509, 23.481], [2.566, 6.803, 18.52], [2.14, 7.462, 23.111], [2.138, 0.741, 21.72], [0.387, 1.069, 23.534], [3.89, 6.316, 23.532], [2.19, 1.121, 18.451], [3.597, 5.697, 15.74], [5.385, 7.286, 17.966], [0.388, 10.128, 22.009], [3.888, 4.877, 22.005], [9.141, 8.556, 19.325], [7.298, 2.252, 19.441], [5.593, 3.529, 19.432], [2.081, 4.333, 15.961], [7.396, 9.991, 19.873], [3.835, 4.459, 19.935], [7.515, 2.946, 14.203], [5.639, 7.463, 23.107], [2.138, 2.214, 23.109], [0.387, 8.759, 23.484], [5.78, 8.776, 19.378], [5.811, 10.015, 17.822], [10.714, 4.748, 19.927], [9.138, 0.738, 21.719], [2.122, 8.676, 19.338], [5.636, 8.712, 21.522], [7.373, 0.829, 18.066], [7.395, 7.485, 19.512], [5.639, 5.989, 21.716], [0.296, 2.258, 19.596], [7.386, 8.76, 23.481], [3.902, 9.496, 19.871], [7.388, 3.511, 23.483], [4.29, 2.148, 18.952], [0.385, 3.51, 23.48], [0.388, 4.878, 22.006], [9.139, 7.463, 23.11], [9.139, 5.99, 21.719], [0.442, 9.916, 19.733], [9.118, 3.417, 19.333], [9.241, 7.175, 17.786], [3.957, 0.813, 16.975], [9.087, 7.063, 14.318], [5.534, 6.203, 11.577], [6.266, 2.546, 11.906], [8.712, 7.882, 10.87], [5.686, 3.933, 15.574], [9.384, 6.122, 16.033], [1.155, 7.376, 13.275], [6.33, 1.839, 16.672], [9.03, 9.998, 17.887], [9.152, 4.733, 17.768], [0.519, 3.713, 14.91], [2.754, 9.03, 17.316], [9.59, 2.139, 15.26], [6.839, 7.024, 14.478], [9.138, 2.037, 17.625], [1.264, 10.157, 14.813]]}, "run_times": ["melt and quench of 2 cells with the learned potential PET-MAD, 64 runs (162 atoms): 2,331 to 4,431 s each on 4 vCPUs (AMD EPYC, Intel Xeon).", "r²SCAN relaxation, 128 runs (162 atoms): 132 to 919 s each on 16 vCPUs (AMD EPYC, Intel Xeon).", "HSE06 single point, 4 runs (162 atoms): 407 to 680 s each on 16 vCPUs (AMD EPYC, Intel Xeon)."]}